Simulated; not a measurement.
{"formula": "ScRh4PdGa2", "space_group": "P4/mmm", "property": "magnetic ordering temperature, exchange couplings and magnons", "method": {"name": "r²SCAN linear response, with a classical Monte Carlo", "program": "The DFT code and UppASD 6.0.2"}, "notes": ["The spins are turned slightly, with all the electrons free to relax, and the energy is mapped on E = −Σ J e·e over pairs of unit vectors, so a positive J favours parallel spins.", "The Curie–Weiss temperature is much rougher than an ordering temperature, and can have the wrong sign where couplings compete.", "A coupling's neighbours are the number of such pairs that an atom of its first site has, on average."], "caution": "Some of these results are doubtful; see the notes after them.", "values": {"curie_temperature_K": 152, "mean_field_temperature_K": 193, "curie_weiss_temperature_K": 190, "model_keeps_the_order": true, "magnon_bandwidth_meV": 578, "spin_wave_stiffness_meV_Å2": 738, "exchange_stiffness_pJ_per_m": 3.1, "mean_spins_with_what_they_induce_μB": {"Rh": 0.22, "Pd": 0.34}, "chief_couplings": [{"pair": "Rh–Pd", "distance_Å": 2.64, "neighbours": 2, "J_meV": 6.54}, {"pair": "Rh–Pd", "distance_Å": 5.09, "neighbours": 2, "J_meV": 1.11}, {"pair": "Rh–Pd", "distance_Å": 5.09, "neighbours": 4, "J_meV": 0.34}, {"pair": "Rh–Rh", "distance_Å": 3.0, "neighbours": 1, "J_meV": 2.17}, {"pair": "Rh–Rh", "distance_Å": 3.08, "neighbours": 4, "J_meV": 3.37}, {"pair": "Rh–Rh", "distance_Å": 3.1, "neighbours": 1, "J_meV": 5.88}, {"pair": "Rh–Rh", "distance_Å": 4.3, "neighbours": 4, "J_meV": 1.08}, {"pair": "Pd–Pd", "distance_Å": 4.35, "neighbours": 4, "J_meV": -2.16}]}, "structure": {"cell": {"a": 4.352, "c": 6.103}, "sites": [["Sc", "1a", 0, 0, 0], ["Rh", "4i", 0, 0.5, 0.2542], ["Pd", "1d", 0.5, 0.5, 0.5], ["Ga", "1b", 0, 0, 0.5], ["Ga", "1c", 0.5, 0.5, 0]], "relaxed_in": "r²SCAN", "starting_structure": "a calculated one from the Open Quantum Materials Database"}, "ground_state": {"method": "r²SCAN", "program": "dft", "energy_above_hull_meV_per_atom": 80, "magnetic_order": "ferromagnetic"}, "notes_on_the_results": {"notes": ["In this calculation it is a metal.", "All of one atom's couplings add up to: Rh +46.3, Pd +61.6 meV. The model fades them out between 12 and 24 Å, and each sum is of the faded ones, though the chief couplings are given whole.", "In the model this order is stable against every small turn, so no spiral, canting or other order lies lower.", "Moments this small change their size as they turn, which the model leaves out, so the temperatures may be wrong by a factor of two or more.", "The magnons are from linear spin-wave theory without anisotropy. Their stiffness is the geometric mean of three principal values that run from 670 to 910 meV Å². The higher magnons would be broadened by the electrons' spin flips. The model holds these small moments at a fixed size, so its magnons may be far off.", "The response is on a k-mesh of 864 points, with a smearing of 0.1 eV.", "A metal's distant couplings converge slowly. In our test on 142 metals of up to 16 atoms, by the force theorem, a k-mesh 1.5 times as fine, with the couplings faded out by 36 Å, changed the mean-field temperature by a median 1%. It changed those stiffnesses and magnon speeds that we would give as values by a median 3%, and one in ten by over 14%, and it reversed the order's stability against small turns in 9 of the metals.", "The remaining notes are on the crystal's structure and ground state.", "DFT often gives a metal weak moments that the real one lacks, so this one's may not be real."]}, "run_times": {"this_property": ["r²SCAN single point (8 atoms, 108 k-points, spin-polarised, light settings): 13 s on 4 vCPUs (Intel Xeon).", "r²SCAN single point with exchange couplings (8 atoms, 864 k-points, spin-polarised): 7.1 min on 8 vCPUs (Intel Xeon).", "UppASD, classical Heisenberg Monte Carlo temperature scan with the model's ground state and spin waves (5 spins and 6,231 couplings per cell, supercells of some thousands of spins): 8.2 min on 4 vCPUs (AMD EPYC).", "Together these used 91 vCPU-minutes."]}}